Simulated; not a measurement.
{"material": "amorphous Ge₃₄S₃₆Te₃₀", "family": "selector and phase-change alloys", "design": {"base": "Ge", "second": "Te", "second_percent": 30, "third": "S", "third_percent": 36, "fourth": null, "fourth_percent": 0}, "nominal_atomic_percent": {"Ge": 34.0, "S": 36.0, "Te": 30.0}, "method": "One cell of this glass, which learned potentials quenched from the melt and DFT then relaxed. One cell's values scatter about the glass's. The melts were cooled under a load, which was chosen to bring six trial glasses near their measured densities. So fast a quench leaves more disorder than a real glass has, and the composition may really crystallise or unmix. VASP then calculated the cells in r²SCAN+rVV10 at one k-point, without spin. A cell counts as relaxed if no force is over 0.15 eV/Å. A learned potential proposes how the ions follow a strain or a field, and directions in which it slides are pinned. That can leave one cell's modulus a fifth too high. The moduli are Voigt's averages, an upper bound. Neighbours are counted within 0.4 Å of the sum of their covalent radii but not across four-membered rings, and their means are over the atoms. The mean bond length averages each kind of bond's median. The formation energy is from the elements' crystals and molecules, whose runs had their own cutoff and k-meshes, with no correction. The electrons' responses are plain r²SCAN's. The spectrum is of independent electrons on a finer mesh, with the empty bands raised by HSE06's shift. Tauc's line is fitted where α is 100,000 to 400,000 per cm. The index is at 1550 nm, from that spectrum alone. The index leaves out the defects' absorption, below the Tauc gap or under 0.25 eV in r²SCAN. A nearly gapless cell's index can be a fifth from the others'.", "check_against_measurements": {"summary": "Against measurements on chalcogenide films and glasses, this method's mean error, and its root-mean-square error in a change, were: density 3% low and 4% (32 cases, and 1 with no value); Young's modulus 14% low and 20% (32 cases); index 7% high and 11% (18 cases); dielectric constant κ 4% high and 24% (8 cases, and 2 with no value); Tauc gap 22% low and 29% (27 cases). Over amorphous materials of all sorts, they were 1% high and 2% for 50 bond lengths, and 1% high and 13% for 53 coordination numbers. Between like materials the Tauc gap did no better than predicting no change. There were too few cases to judge dielectric constant κ. No formation energy or thermal conductivity was compared.", "properties": {"density": {"bar": "met", "least_change_taken_as_resolved": "10%"}, "Young's modulus": {"bar": "missed, with an error in a change of 20%, against a bar of 13% and 44% for predicting no change", "least_change_taken_as_resolved": "22%"}, "refractive index": {"bar": "missed, with an error in a change of 11%, against a bar of 3.5% and 22% for predicting no change", "least_change_taken_as_resolved": "13%"}, "mean bond length": {"bar": "missed, with an error in a change of 2.7% among films, against a bar of 2% and 22% for predicting no change", "least_change_taken_as_resolved": "4%"}, "mean coordination number": {"bar": "missed, with an error in a change of 13% (15% among films), against a bar of 10% and 69% for predicting no change", "least_change_taken_as_resolved": "17%"}}, "failed": {"Tauc gap, between like materials": "an error in a change of 29%, against a bar of 9% and 24% for predicting no change"}}, "atoms_in_the_cell": {"Ge": 34, "S": 36, "Te": 30}, "density_g_per_cm3": 4.185, "youngs_modulus_gpa": 20.132, "mean_coordination": 2.72, "mean_bond_length_angstrom": 2.434, "formation_energy_ev_per_atom": -0.134, "bulk_modulus_gpa": 14.736, "shear_modulus_gpa": 7.912, "failures": [], "structure_from_the_learned_potential": {"cubic_cell_side_angstrom": 14.437, "positions_angstrom": {"Ge": [[8.169, 9.707, 4.363], [9.738, 6.644, 3.24], [6.235, 0.295, 12.27], [9.257, 13.942, 13.58], [0.872, 11.741, 12.452], [10.585, 2.806, 3.377], [5.435, 14.367, 7.315], [9.957, 4.927, 13.709], [2.569, 1.474, 5.257], [7.253, 6.752, 0.186], [9.592, 4.827, 9.749], [3.542, 3.256, 3.776], [4.427, 7.446, 13.036], [7.203, 10.519, 7.915], [13.771, 1.872, 7.1], [2.515, 7.082, 9.868], [12.933, 0.286, 13.446], [5.044, 12.017, 7.956], [1.112, 7.703, 7.379], [12.359, 13.701, 7.14], [1.168, 7.299, 0.56], [11.551, 12.075, 0.57], [3.966, 12.853, 4.789], [13.708, 9.763, 2.001], [10.629, 11.361, 7.199], [4.865, 13.654, 14.069], [7.412, 6.826, 7.754], [2.157, 5.969, 4.583], [2.49, 1.37, 12.61], [9.313, 8.939, 10.304], [7.543, 3.222, 3.034], [0.822, 9.136, 4.416], [5.678, 11.549, 1.762], [2.302, 5.009, 12.375]], "S": [[3.248, 11.775, 6.598], [12.332, 11.941, 5.818], [13.649, 7.987, 3.375], [0.339, 9.589, 6.528], [0.345, 7.541, 9.458], [0.809, 10.946, 3.144], [10.053, 8.445, 4.529], [2.791, 8.082, 4.239], [3.292, 7.614, 7.839], [7.619, 4.749, 13.736], [2.228, 14.044, 4.026], [10.828, 13.106, 8.627], [3.524, 8.23, 0.482], [3.069, 0.487, 0.13], [10.095, 13.672, 1.187], [11.675, 10.665, 2.272], [2.658, 4.883, 10.175], [6.571, 8.137, 13.036], [14.288, 9.238, 14.399], [0.529, 5.939, 6.127], [11.815, 1.205, 6.16], [0.865, 6.621, 12.758], [4.348, 5.238, 13.229], [5.653, 14.292, 5.06], [3.654, 8.457, 11.218], [4.069, 4.948, 5.208], [14.366, 14.286, 7.885], [0.609, 2.597, 5.426], [6.016, 13.744, 1.561], [7.254, 8.065, 9.598], [1.352, 3.211, 13.219], [4.6, 11.031, 3.65], [7.91, 1.297, 13.423], [9.269, 3.111, 1.571], [13.539, 13.035, 0.383], [11.055, 14.336, 12.24]], "Te": [[13.382, 3.79, 8.832], [5.295, 2.691, 1.922], [10.775, 8.917, 7.999], [7.985, 10.371, 1.802], [7.368, 5.714, 3.978], [7.509, 13.424, 10.352], [12.905, 2.448, 0.476], [0.418, 0.011, 11.562], [9.761, 5.752, 7.337], [11.742, 5.102, 3.806], [1.581, 11.073, 9.88], [4.264, 11.151, 14.038], [7.559, 0.948, 8.348], [10.574, 6.642, 11.343], [12.615, 1.281, 2.941], [5.942, 4.678, 8.013], [1.632, 4.532, 2.503], [6.36, 8.635, 6.066], [3.367, 1.479, 7.702], [7.09, 4.443, 10.502], [4.003, 12.339, 10.312], [9.805, 7.348, 0.67], [13.036, 11.242, 11.138], [11.146, 2.724, 10.036], [10.945, 10.615, 12.871], [8.471, 11.954, 5.764], [5.504, 6.928, 2.147], [8.705, 1.985, 4.985], [4.634, 2.05, 11.206], [7.994, 11.687, 13.099]]}}, "structure_relaxed_by_dft": {"cubic_cell_side_angstrom": 14.353, "positions_angstrom": {"Ge": [[8.117, 9.551, 4.179], [9.756, 6.52, 3.252], [6.114, 0.191, 12.279], [9.139, 13.804, 13.548], [0.905, 11.478, 12.218], [10.608, 2.649, 3.342], [5.453, 14.333, 7.309], [9.941, 5.015, 13.562], [2.603, 1.489, 5.228], [7.212, 6.738, 0.186], [9.586, 4.767, 9.751], [3.599, 3.212, 3.709], [4.354, 7.428, 13.012], [7.186, 10.408, 7.771], [13.774, 1.952, 7.064], [2.519, 7.202, 9.85], [12.838, 0.155, 13.319], [5.098, 11.953, 7.86], [1.133, 7.728, 7.352], [12.315, 13.699, 7.097], [1.132, 7.224, 0.607], [11.476, 11.912, 0.53], [3.943, 12.831, 4.774], [13.6, 9.694, 2.037], [10.596, 11.324, 7.107], [4.585, 13.659, 14.093], [7.363, 6.691, 7.688], [2.206, 5.955, 4.554], [2.37, 1.387, 12.432], [9.023, 9.069, 10.177], [7.583, 3.089, 2.887], [0.86, 9.127, 4.414], [5.489, 11.482, 1.753], [2.235, 5.025, 12.255]], "S": [[3.193, 11.849, 6.626], [12.294, 11.951, 5.738], [13.601, 7.929, 3.431], [0.334, 9.609, 6.507], [0.327, 7.537, 9.417], [0.834, 10.908, 3.106], [10.037, 8.333, 4.516], [2.838, 8.075, 4.24], [3.32, 7.742, 7.832], [7.597, 4.72, 13.714], [2.185, 13.982, 3.992], [10.777, 13.05, 8.567], [3.534, 8.202, 0.592], [2.876, 0.734, 0.157], [10.068, 13.554, 1.207], [11.577, 10.587, 2.32], [2.791, 5.014, 10.089], [6.495, 8.092, 12.924], [14.193, 9.13, 0.004], [0.592, 5.928, 6.122], [11.744, 1.348, 6.249], [0.782, 6.616, 12.715], [4.228, 5.208, 13.25], [5.6, 14.332, 5.037], [3.459, 8.59, 11.327], [4.122, 4.909, 5.145], [0.015, 14.249, 7.756], [0.669, 2.681, 5.365], [5.779, 13.694, 1.654], [7.075, 7.936, 9.499], [1.119, 3.219, 12.815], [4.676, 10.96, 3.777], [7.794, 1.256, 13.387], [9.356, 3.0, 1.488], [13.498, 12.809, 0.297], [10.924, 14.101, 12.148]], "Te": [[13.454, 3.832, 8.844], [5.307, 2.735, 1.763], [10.708, 8.93, 8.006], [7.857, 10.414, 1.497], [7.38, 5.565, 3.915], [7.438, 13.3, 10.295], [13.056, 2.254, 0.535], [0.385, 14.218, 11.437], [9.751, 5.638, 7.311], [11.744, 4.951, 3.838], [1.665, 11.049, 9.669], [3.763, 11.196, 14.154], [7.609, 0.951, 8.376], [10.411, 6.741, 11.286], [12.644, 1.115, 2.967], [5.951, 4.487, 7.938], [1.699, 4.546, 2.433], [6.337, 8.474, 5.991], [3.35, 1.517, 7.712], [7.044, 4.408, 10.459], [4.148, 12.122, 10.265], [9.74, 7.384, 0.716], [12.92, 11.072, 11.007], [11.282, 2.762, 10.145], [10.995, 10.351, 12.811], [8.454, 11.81, 5.624], [5.478, 6.892, 2.157], [8.645, 1.826, 4.865], [4.585, 2.036, 11.154], [7.67, 11.673, 13.142]]}}, "run_times": ["melt and quench on a learned NEP in LAMMPS, and an anneal on PET-MAD-S 1.6, 6 runs (100 atoms): 835 to 853 s each on 4 vCPUs (AMD EPYC).", "r²SCAN+rVV10 relaxation in VASP, 6 runs (100 atoms): 442 to 1,510 s each on 16 vCPUs (AMD EPYC, Intel Xeon).", "r²SCAN response to a field in VASP, 3 runs (100 atoms): 3,059 to 3,227 s each on 16 vCPUs (AMD EPYC).", "r²SCAN+rVV10 force constants in VASP, 3 runs (100 atoms): 547 to 999 s each on 16 vCPUs (AMD EPYC).", "r²SCAN+rVV10 elastic constants in VASP, 6 runs (100 atoms): 777 to 1,529 s each on 16 vCPUs (AMD EPYC, Intel Xeon).", "HSE06 levels in VASP, 4 runs (100 atoms): 144 to 217 s each on 16 vCPUs (AMD EPYC, Intel Xeon).", "r²SCAN optical spectrum in VASP, 4 runs (100 atoms): 581 to 873 s each on 16 vCPUs (AMD EPYC).", "r²SCAN response to a field in VASP, with no result: 4,694 s on 16 vCPUs (AMD EPYC)."]}